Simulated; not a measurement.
{"formula": "In7AlSb8", "space_group": "F-43m", "property": "Seebeck coefficient against doping and temperature", "of": {"carriers": "holes"}, "method": {"name": "Boltzmann equation at a constant relaxation time, on HSE06's bands with spin–orbit coupling, as our own script fitted them to its levels and r²SCAN's", "program": "The DFT code and BoltzTraP2 26.3.1", "known_error": "In our tests on five undoped semimetals at 300 K, it had the wrong sign in two, and missed the measured coefficients by 8 to 79 μV/K, while it gave another, Fe₂VAl, a false gap of about 1 eV. In later tests with the DFT code on ScAs and WSi₂, whose bands overlap by over 1 eV, it had the right signs, and missed their small coefficients by up to 7 μV/K. In our tests on 16 doped crystals with gaps under 1 eV in r²SCAN, it missed 66 measured coefficients by 20 μV/K in the median, and nine in ten by under 70."}, "notes": ["BoltzTraP2 interpolated the bands from 52 k-points that symmetry leaves distinct, and misses further points near the edges by about 2 meV.", "Each mass is that of one parabolic band with as many holes and the same conductivity or Seebeck coefficient. Those are of the holes alone, and count the undoped crystal's own among them.", "While one sign of carrier conducts, the coefficient depends on how the relaxation time changes with energy, and not on its length. The second set of values has scattering in proportion to the density of states, which in doped crystals missed measurements by more, nearly always falling short, and sometimes had the wrong sign.", "The highest power factor is sought among the dopings of 10¹⁷ to 10²¹ per cm³ that give the coefficient the carriers' own sign, and leave the Fermi level within 0.5 eV of the gap.", "Doping only moves the Fermi level in the static crystal's bands, which is crude at 10²¹ per cm³. Phonon drag and polarons are left out, and whether the crystal can be so doped or so heated isn't calculated.", "The remaining notes are on the crystal's structure and ground state.", "The ground state's two gaps alone don't show whether spin–orbit coupling has inverted the bands.", "With spin–orbit coupling a gap in r²SCAN+rVV10 is usually too narrow, unless the bands are inverted, so it needn't be nearer the real one than the gap without."], "caution": "Some of these results are doubtful; see the notes after them.", "structure": {"cell": {"a": 12.947}, "sites": [["In", "4a", 0, 0, 0], ["In", "24g", 0.0008, 0.25, 0.25], ["Al", "4b", 0.5, 0.5, 0.5], ["Sb", "16e", 0.3792, 0.3792, 0.3792], ["Sb", "16e", 0.875, 0.875, 0.875]], "relaxed_in": "r²SCAN+rVV10", "starting_structure": "an ordered model of a disordered alloy, made by putting other elements into a structure from the Materials Project or the Crystallography Open Database and relaxing it with the learned potential PET-OMat"}, "values": {"net_doping_per_cm3": [1e+18, 1e+19, 1e+20, 1e+21], "seebeck_coefficient_microvolt_per_K": {"300 K": [409, 218, 74, null], "600 K": [435, 308, 136, 43], "900 K": [0, 341, 184, 61]}, "seebeck_coefficient_with_scattering_by_density_of_states_microvolt_per_K": {"300 K": [357, 171, 42, null], "600 K": [-299, 216, 85, 6], "900 K": [-231, -136, 111, 12]}, "conductivity_over_relaxation_time_1e18_per_ohm_m_s": {"300 K": [0.081, 0.81, 7.4, null], "600 K": [0.082, 0.76, 7.1, 52], "900 K": [0.25, 0.73, 6.8, 50]}, "undoped_seebeck_coefficient_microvolt_per_K": {"300 K": -502, "600 K": -241, "900 K": -161}, "undoped_seebeck_coefficient_with_scattering_by_density_of_states_microvolt_per_K": {"300 K": -600, "600 K": -282, "900 K": -184}, "undoped_conductivity_over_relaxation_time_1e18_per_ohm_m_s": {"300 K": 0.00062, "600 K": 0.062, "900 K": 0.34}, "undoped_carriers_of_each_sign_per_cm3": {"300 K": 700000000000000.0, "600 K": 9e+16, "900 K": 6.4e+17}, "fermi_level_below_the_valence_band_top_eV": {"300 K": [-0.06, 0.01, 0.14, null], "600 K": [-0.17, -0.05, 0.12, 0.5], "900 K": [-0.29, -0.13, 0.09, 0.48]}, "conductivity_mass_in_electron_masses": {"300 K": [0.35, 0.35, 0.38, null], "600 K": [0.37, 0.37, 0.39, 0.54], "900 K": [0.39, 0.4, 0.42, 0.56]}, "seebeck_mass_in_electron_masses": {"300 K": [0.52, 0.52, 0.55, null], "600 K": [0.54, 0.54, 0.57, 0.71], "900 K": [0.57, 0.58, 0.6, 0.7]}, "highest_power_factor_over_relaxation_time_1e10_W_per_m_K2_s": {"300 K": 4.5, "600 K": 13, "900 K": 25}, "doping_at_that_power_factor_per_cm3": {"300 K": 4e+19, "600 K": 1e+20, "900 K": 3e+20}, "seebeck_coefficient_at_that_power_factor_microvolt_per_K": {"300 K": 128, "600 K": 122, "900 K": 124}, "gap_of_these_bands_eV": 0.38}, "ground_state": {"method": "r²SCAN+rVV10", "program": "dft", "energy_above_hull_meV_per_atom": 5, "magnetic_order": "none"}, "notes_on_the_results": {"notes": ["The bands are r²SCAN's, corrected by a fit to HSE06's own levels at 45 k-points. Near the edges the fit misses a point that is left out of it by about 4 meV, on average.", "The bands have a gap of 0.38 eV, against a gap of 0.13 eV in r²SCAN with spin–orbit coupling.", "Within 0.3 eV of their top, the valence bands have maxima at Γ (one valley, shared by 2 bands).", "The undoped crystal's own electrons and holes change the coefficient by 10 μV/K or more up to 10¹⁸ per cm³ at 600 K and up to 10¹⁹ at 900 K, and the second set's often at heavier doping and lower temperature too. Those values hang on the gap, and on giving electrons and holes the same relaxation time.", "The undoped values hang on the gap, and the coefficient above all on the assumption that electrons and holes have the same relaxation time. At 300 and 600 K they hold only for a perfect crystal, since a real one's defects can outnumber so few carriers.", "A null Seebeck coefficient at one doping is where the Fermi level would lie over 0.5 eV beyond the gap, which wasn't calculated.", "The remaining notes are on the crystal's structure and ground state.", "In r²SCAN+rVV10, a gap as narrow as this crystal's is often half the real one, or less."]}, "run_times": {"this_property": ["r²SCAN single point, 2 runs (16 atoms): 10 s (16 k-points) and 12 s (4×4×4 k-mesh) on 4 vCPUs (AMD EPYC).", "r²SCAN single point with band energies, 3 runs (16 atoms, 4×4×4 k-mesh): from 10 s (bands at 2 k-points) to 21 s (bands at 20 k-points) on 4 vCPUs (AMD EPYC), summing to 42 s.", "r²SCAN+SOC single point with band energies, 6 runs (16 atoms, 4×4×4 k-mesh): from 17 s (bands at 2 k-points) to 54 s (bands at 33 k-points) on 16 vCPUs (AMD EPYC), summing to 3.1 min.", "Gaussian-process model of a hybrid's correction to the bands, 4 runs: 1 to 2 s each on 4 vCPUs (AMD EPYC), summing to 7 s.", "HSE06+SOC single point with band energies, 6 runs (16 atoms, 2×2×2 k-mesh, light settings): from 2.6 min (bands at 6 k-points) to 4.2 min (bands at 9 k-points) on 32 vCPUs (AMD EPYC), summing to 21 min.", "BoltzTraP2, band interpolation and Boltzmann transport (16 atoms, 28 bands, 52 irreducible k-points): 5 s on 4 vCPUs (AMD EPYC).", "BoltzTraP2, band interpolation and search for valleys (16 atoms, 28 bands, 52 irreducible k-points): 3 s on 4 vCPUs (AMD EPYC).", "Together these used 12 vCPU-hours."]}}